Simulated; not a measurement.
{"formula": "C16H12O2S2", "space_group": "P2_1/c", "property": "Bader charges", "method": {"name": "r²SCAN+rVV10, with Bader's analysis of the density", "program": "our DFT code", "known_error": "In our tests on over 100 crystals, our DFT code's and VASP's mean charges of an element differed by 0.01 e in the median, and by about 0.3 e at most, in perchlorates, where our DFT code's match a calculation with all the electrons."}, "notes": ["Sites are numbered by element in the order of the structure's list, and are given only where an element's atoms differ by 0.05 e or more.", "A Bader charge is not an oxidation state: in a salt it's usually smaller, and in an alloy it also counts how the atoms share the space.", "Our own script averages the atoms' charges, and gives any maximum of the density on a bond between two like atoms of a non-metal or metalloid to those atoms.", "The remaining notes are on the crystal's structure and ground state.", "In a crystal of molecules, the gap in r²SCAN+rVV10 was typically 35 to 45% narrower than by G₀W₀ in our tests."], "structure": {"cell": {"a": 8.141, "b": 10.482, "c": 7.612, "beta": 97.16}, "sites": [["C", "4e", 0.0086, 0.0655, 0.4962], ["C", "4e", 0.1264, 0.6355, 0.9497], ["C", "4e", 0.1507, 0.7323, 0.4392], ["C", "4e", 0.224, 0.0286, 0.9217], ["C", "4e", 0.2485, 0.5504, 0.9027], ["C", "4e", 0.2961, 0.6885, 0.3829], ["C", "4e", 0.3937, 0.5956, 0.8454], ["C", "4e", 0.4163, 0.7258, 0.8362], ["H", "4e", 0.0576, 0.6675, 0.4766], ["H", "4e", 0.1044, 0.0238, 0.8384], ["H", "4e", 0.2065, 0.0156, 0.0607], ["H", "4e", 0.2813, 0.1208, 0.9046], ["H", "4e", 0.4867, 0.5307, 0.8074], ["H", "4e", 0.4723, 0.2353, 0.2078], ["O", "4e", 0.3357, 0.5636, 0.3686], ["S", "4e", 0.194, 0.1097, 0.4251]], "relaxed_in": "r²SCAN+rVV10", "starting_structure": "a measured one from the Crystallography Open Database"}, "values": {"mean_charges_e": {"C": 0.08, "H": 0.06, "O": -1.16, "S": 0.2}, "charges_of_unlike_sites_e": {"C1": -0.2, "C2": 0.04, "C3": 0.0, "C4": 0.46, "C5": -0.2, "C6": 0.54, "C7": 0.0, "C8": -0.01, "H1": 0.05, "H2": 0.04, "H3": 0.04, "H4": 0.05, "H5": 0.11, "H6": 0.06}, "mean_basin_volumes_Å3": {"C": 10.0, "H": 6.6, "O": 14.1, "S": 27.6}}, "ground_state": {"method": "r²SCAN+rVV10", "program": "our DFT code", "energy_above_hull_meV_per_atom": 199, "magnetic_order": "none"}, "notes_on_the_results": {"notes": ["The remaining notes are on the crystal's structure and ground state.", "Its volume ends 5% smaller than in the measured structure from which it began. The calculation leaves out thermal and zero-point expansion."]}, "run_times": {"this_property": ["Our DFT code, r²SCAN+rVV10 single point with Bader charges (64 atoms, 60 k-points): 33 s on 16 vCPUs (AMD EPYC)."]}}